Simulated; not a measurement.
{"formula": "V4AuGa", "space_group": "Cmmm", "property": "orbital make-up of the electronic states", "method": {"name": "r²SCAN, with Löwdin's projections of the states", "program": "our DFT code", "known_error": "In our tests on 61 crystals, our DFT code and VASP agreed within 0.05 eV on a centre and 1 point on a share nine times in ten, but another choice of orbitals often changes a share by 10 to 60% of itself, and typically moves a centre by 0.1 eV, or by 0.3 for an early metal's d and 0.7 for a metal's p."}, "notes": ["Our DFT code projects the states on free atoms' orbitals, made orthogonal by Löwdin's method, and our own script averages over energy, so counts and shares are approximate.", "A shell's centre is the mean energy of the middle 80% of its filled states, over all its element's atoms, and its marks are the means around their 10% and 90% points. Its count includes its share of the bonds, so a formally empty shell has one too.", "Energies are from the Fermi level, and states are counted down to −12 eV, or −17 for V 3d, Ga 4s and Ga 4p. A shell may have gaps between its marks, so its centre is a mean and needn't be a level. Weight in a distant band can pull a mark far out, and the centre too.", "Densities of states are of both spins, and are converged to about 5%, except beside narrow peaks and in dips. Those at the Fermi level are averaged over about 0.1 eV, so beside a steep edge they take in its tail.", "The rest of the states lies in shells that aren't named, such as most elements' outer s, or in no orbital, as between the atoms. Most metals' empty p shells aren't projected on, so their neighbours' counts and shares take in part of that weight.", "These states are calculated without spin–orbit coupling, which would split Au 5d.", "The remaining notes are on the crystal's structure and ground state.", "r²SCAN can give a metal moments that are too large, or that the real one lacks, and can choose the wrong order."], "caution": "The crystal's structure or ground state is in some doubt; see the notes after the results.", "structure": {"cell": {"a": 4.495, "b": 8.728, "c": 4.455}, "sites": [["V", "4i", 0, 0.3276, 0], ["V", "4j", 0, 0.181, 0.5], ["Au", "2a", 0, 0, 0], ["Ga", "2c", 0.5, 0, 0.5]], "relaxed_in": "r²SCAN", "starting_structure": "a calculated one from the Alexandria database"}, "values": {"filled_shells": {"V 3d": {"electrons_per_atom": 3.9, "centre_eV": -1.49, "lower_mark_eV": -4.1, "upper_mark_eV": -0.4}, "Au 5d": {"electrons_per_atom": 9.5, "centre_eV": -5.6, "lower_mark_eV": -6.1, "upper_mark_eV": -3.7}, "Ga 4s": {"electrons_per_atom": 1.3, "centre_eV": -6.89, "lower_mark_eV": -8.6, "upper_mark_eV": -2.7}, "Ga 4p": {"electrons_per_atom": 2.7, "centre_eV": -3.01, "lower_mark_eV": -6.1, "upper_mark_eV": -0.7}}, "states_at_the_fermi_level_per_eV_per_atom": 0.92, "mean_states_per_eV_per_atom_in_ranges_from_the_fermi_level": {"−1.5 to 0 eV": 1.18, "−0.3 to 0 eV": 0.81, "0 to 0.3 eV": 0.81, "0 to 1.5 eV": 0.83}, "shares_at_the_fermi_level_percent": {"V 3d": 84, "Ga 4p": 4, "Au 5d": 3, "the rest": 8}, "states_at_the_fermi_level_per_eV_per_atom_of_its_element": {"V 3d": 1.16, "Au 5d": 0.18, "Ga 4s": 0.018, "Ga 4p": 0.23}}, "ground_state": {"method": "r²SCAN", "program": "our DFT code", "energy_above_hull_meV_per_atom": 116, "magnetic_order": "antiferromagnetic"}, "notes_on_the_results": {"notes": ["Within 1.5 eV of the Fermi level the density of states, per eV and atom and averaged over about 0.1 eV, is highest (1.44) at −1.10 eV. It stays above half of that from −2.28 to +0.18 eV, which reaches beyond those 1.5 eV. Within 1.5 eV of the Fermi level it is lowest (0.71) at +0.20 eV.", "The remaining notes are on the crystal's structure and ground state.", "In its magnetic order, a distortion strains the crystal by up to 0.2%, which is averaged out in the structure that is given."]}, "run_times": {"this_property": ["Our DFT code, r²SCAN single point with density of states (12 atoms, 280 k-points, 1,680-point k-mesh for the density of states, spin-polarised): 64 s on 16 vCPUs (AMD EPYC)."]}}